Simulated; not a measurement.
{"step": "MoO2I2* → MoO2I* + I*", "covered_by": "O*, 12 in the cell, or 10.7 a nm²", "face": "Mo(110)", "about": "Part of a network of reactions for the thermal atomic layer deposition of Mo on itself. The slab was cut from the crystal at rev-vdW-DF2's lattice (a = 3.149 Å), and is 6.7 Å thick, with its lowest 50% of atoms held. In rev-vdW-DF2's tests of this slab with Cl, CO and an adatom, a finer k-mesh than the energies' moved an energy of adsorption by up to 0.03 eV (1.5%), a wider cell (where the site was the same) by 0.02 eV (0.8%), and more held layers by 0.02 eV (0.9%), where the percentages are of those energies' mean size. ", "method": "Plane-wave PAW DFT in our DFT code. rev-vdW-DF2 made the structures and vibrations, from starts that learned potentials proposed, and r²SCAN+rVV10, optB88-vdW and RPBE are single points on those structures. optB88-vdW is close kin to rev-vdW-DF2, so their agreement shows little. RPBE has no dispersion, so it binds large fragments too weakly, to the slab and to each other. A star marks what is adsorbed. Energies are electronic, with no zero-point energy unless they say so. PET-MAD ran with D3 dispersion. The slab is Mo64, with its lowest 32 atoms held, in a cell of 1.12 nm² by 25 Å, with a dipole correction. Its k-mesh is 2×2 shifted for structures and 3×3 for energies, which are extrapolated from a Gaussian smearing of 0.2 eV. Each energy had a search for lower electronic states. rev-vdW-DF2's also tested for a magnet, and the other methods have spin only where it found one. In a bond or a structure the slab's atoms are marked (s) and the layer's (l), and z is from the slab's highest atom under the layer alone. Atoms count as bonded within 1.22 times the sum of their covalent radii plus 0.1 Å, and hollows of different stacking aren't told apart. Wavenumbers are with the slab held still, so by the reduced mass the stretch of a bond to one of its atoms is too low, by up to about half where that atom is much the lighter. The layer is held still too, so the stretch of a heavy atom's bond to one of its light atoms can be several times too low. The layer's copies are spectators, and whatever the equation names is added to them. Every structure has that same count, which stay whole on the slab but are arranged anew, and its energy is taken against the layer alone, as its own search arranged it, which needn't be the lowest way. What is added can squeeze the spectators into the rest of a small cell, which can cost more than on a wide face at this coverage. Only a metal atom that is added, bare or in a complex, may bond to spectators, and not if one of its ligands is their like. Any other bond to one counts as another species, and so as another step. Whether such a layer would form, or last at a process's temperature, isn't tested here. Each reactant and product is at its lowest found, in a cell of its own with the whole layer. But MoO2I2* was sought by landing the free molecule, so a lower form may lie behind a barrier. A path may pass through such a form, and the values still count from the given one.", "the_layer_alone_in_rev-vdW-DF2": {"copies_by_their_bonds": {"O to 3 Mo": 11, "O to 4 Mo": 1}}, "search": "The learned potential PET-MAD began 36 scans and 80 guesses with the bonds half made, tried tops in 112 further arrangements of the spectators, and refined the lowest. Another search began from a low pose of MoO2I2* that DFT had relaxed, and DFT also tried pulling that apart. DFT tried only the lowest few paths, and a lower one may exist. Moves between sites, of the spectators too, are taken to be faster than the step.", "known_errors": ["Against 15 barriers of small molecules on Ru, Rh, Ir and NiAl, derived from measurements (three are those of functionals that match molecular beams, one of them RPBE), the mean absolute error was 0.41 eV (46% of the mean size) in rev-vdW-DF2, 0.50 (55%) in r²SCAN+rVV10, 0.35 (39%) in optB88-vdW and 0.16 (18%) in RPBE. On average rev-vdW-DF2 put the 7 from the gas 0.56 eV (77%) too low, the 5 splittings on the surface 0.29 eV (31%) too low and the 3 recombinations 0.28 eV (22%) too high. In rev-vdW-DF2, 29 differences between them of over 0.2 eV (0.87 on average) were 58% off, and 86% had the right sign. So rev-vdW-DF2 missed our pass mark (0.2 eV and 25%, with differences under 50% off and 85% right in sign). RPBE met it. Trends between faces are barely tested. No measured case had a halogen, a precursor or a large ligand, or was on Mo or a silicide.", "In all 26 whole reactions that were checked against tabulated enthalpies (of metal halides, carbonyls and RuO₄), all four methods put the way from the gaseous precursor to the film too far uphill, by a mean 1.6 to 1.9 eV a molecule (47% to 57% of the mean size). Their spread doesn't show this error, and how it's shared among the steps is unknown.", "That check is of clean faces. Among spectators only two values were checked, water's binding among O on Ru and CO's barrier to burning among O on Rh (with 0.44 of a layer, against the measured 0.5), and the mean absolute error was 0.18 eV (20% of the mean size) in rev-vdW-DF2, 0.33 (37%) in r²SCAN+rVV10, 0.18 (21%) in optB88-vdW and 0.27 (30%) in RPBE. These are too few for a pass.", "A lower arrangement may exist. A fragment that is no step's reactant has seldom had such a start.", "Of 161 random states and tops on covered faces, a search twice as long from another seed found one lower by over 0.1 eV for 29 (18%), by 1.12 eV at most, and only a higher one for 25. It found one for 1 of the 2 that had none.", "In 14 random cases with no spin in the narrower cells, VASP's r²SCAN+rVV10 gave the saddles' heights over their two ends within 0.008 eV of this program's on average (1.0% of their mean size), and 0.04 eV at worst."], "outcome": "In DFT a rough band between a minimum of the reactants and one of the products showed no saddle above both, so the top is the highest minimum on it.", "top_above_the_reactants_eV": {"covered": {"rev-vdW-DF2": 0.42, "r²SCAN+rVV10": 0.43, "optB88-vdW": 0.41, "RPBE": 0.4, "range": "0.03 eV, 7% of their mean size (0.02 eV without RPBE)"}, "clean": {"rev-vdW-DF2": 0.35, "r²SCAN+rVV10": 0.39, "optB88-vdW": 0.29, "RPBE": 0.33}}, "top_above_the_free_molecule_eV": {"covered": {"rev-vdW-DF2": -2.96, "r²SCAN+rVV10": -3.5, "optB88-vdW": -2.84, "RPBE": -0.54, "range": "2.96 eV, 120% of their mean size (0.66 eV without RPBE)", "signs": "agree"}, "clean": {"rev-vdW-DF2": -5.93, "r²SCAN+rVV10": -6.62, "optB88-vdW": -5.85, "RPBE": -3.69}}, "top_above_the_products_eV": {"covered": {"rev-vdW-DF2": 1.06, "r²SCAN+rVV10": 1.09, "optB88-vdW": 1.01, "RPBE": 0.92, "range": "0.17 eV, 17% of their mean size (0.08 eV without RPBE)"}, "clean": {"rev-vdW-DF2": 0.71, "r²SCAN+rVV10": 0.68, "optB88-vdW": 0.67, "RPBE": 0.71}}, "reaction_energy_eV": {"covered": {"rev-vdW-DF2": -0.64, "r²SCAN+rVV10": -0.66, "optB88-vdW": -0.6, "RPBE": -0.52, "range": "0.14 eV, 23% of their mean size (0.06 eV without RPBE)", "signs": "agree"}, "clean": {"rev-vdW-DF2": -0.36, "r²SCAN+rVV10": -0.3, "optB88-vdW": -0.38, "RPBE": -0.38}}, "rise_of_the_top_from_the_clean_face_eV": {"rev-vdW-DF2": 2.97, "r²SCAN+rVV10": 3.12, "optB88-vdW": 3.01, "RPBE": 3.14, "range": "0.17 eV, 6% of their mean size (0.15 eV without RPBE)", "signs": "agree"}, "entrance": "PET-MAD pressed the molecule through the layer onto the slab and lifted it off in several ways, and DFT relaxed only the highest point of the lowest one or two, with the height of its centre held and springs that keep its bonds from stretching far, which can raise it. A point whose layer then moved by over 0.8 Å is passed over, so the easiest way in may be lower. It lay 3.1 Å from the slab, and at -0.60 eV against the free molecule in rev-vdW-DF2. So no clear barrier over the gas was seen, but the potential may hide one further in.", "rates": {"about": "By transition-state theory, at kT/h over the highest in free energy of the top and the two sides, with no tunnelling, diffusion or count of equivalent paths. Where two fragments meet, a constant is per site, and is to be multiplied by both coverages. The adsorbate's atoms vibrate harmonically on a rigid slab, with imaginary modes and those under 50 cm⁻¹ raised to that, which understates the entropy of what is loosely bound. They leave out the layer's own vibrations and the entropy of its arrangements.", "°C": [200, 300, 400], "forward": {"rev-vdW-DF2_zero_point_change_to_the_top_eV": 0.0, "rev-vdW-DF2_prefactor_over_the_top_at_300_°C_per_s": "1.5e+13", "log10_rate_constant_per_s": {"rev-vdW-DF2": [8.5, 9.4, 10.0], "r²SCAN+rVV10": [8.5, 9.4, 10.0], "optB88-vdW": [8.7, 9.6, 10.2], "RPBE": [8.8, 9.6, 10.2], "range": [0.3, 0.2, 0.2], "range_without_RPBE": [0.2, 0.2, 0.2]}}, "backward": {"rev-vdW-DF2_zero_point_change_to_the_top_eV": 0.01, "rev-vdW-DF2_prefactor_over_the_top_at_300_°C_per_s": "1.5e+13", "log10_rate_constant_per_s": {"rev-vdW-DF2": [1.7, 3.8, 5.3], "r²SCAN+rVV10": [1.4, 3.5, 5.0], "optB88-vdW": [2.3, 4.2, 5.6], "RPBE": [3.3, 5.1, 6.3], "range": [1.9, 1.6, 1.3], "range_without_RPBE": [0.9, 0.7, 0.6]}}, "from_the_gas": {"about": "Of an ideal gas that is trapped at every collision, and then either leaves or takes this step, on 15 sites a nm². It assumes a free way to where the path begins, which may be a ready hole in the layer, so the real chance may be orders of magnitude lower.", "collisions_per_site_and_s_at_10_Pa": [4100.0, 3800.0, 3500.0], "log10_chance_per_collision_if_the_way_in_is_free": {"rev-vdW-DF2": [0.0, 0.0, 0.0], "r²SCAN+rVV10": [0.0, 0.0, 0.0], "optB88-vdW": [0.0, 0.0, 0.0], "RPBE": [-0.7, -1.4, -1.9], "range": [0.7, 1.4, 1.9], "range_without_RPBE": [0.0, 0.0, 0.0]}}}, "in_rev-vdW-DF2": {"apart": {"MoO2I2*": "Mo to 4 Mo; I to 3 Mo; O to 3 Mo (×2)", "MoO2I*": "Mo to 4 Mo; I to 1 Mo; O to 2 Mo; O to 3 Mo", "I*": "I to 3 Mo"}, "along_the_path": {"before": {"eV_against_the_top_on_the_structures_mesh": 0.0, "parting_Mo1–I2_Å": 3.56, "bonded": "Mo to 4 Mo; I to 3 Mo; O to 3 Mo (×2)"}, "top": {"eV_against_the_top_on_the_structures_mesh": 0.0, "parting_Mo1–I2_Å": 3.78, "bonded": "Mo to 4 Mo; I to 3 Mo; O to 3 Mo (×2)"}, "after": {"eV_against_the_top_on_the_structures_mesh": 0.0, "parting_Mo1–I2_Å": 3.78, "bonded": "Mo to 4 Mo; I to 3 Mo; O to 3 Mo (×2)"}}, "at_the_top": {"bonds_to_the_slab_Å": {"Mo1–Mo(s)": [2.65, 2.68, 2.81, 2.88], "I2–Mo(s)": [2.83, 2.94, 2.94], "O4–Mo(s)": [2.04, 2.18, 2.45], "O5–Mo(s)": [2.04, 2.18, 2.54]}, "own_bonds_Å": {"Mo1–I3": 2.58, "Mo1–O4": 1.97, "Mo1–O5": 1.95}, "bader_charge_e": -1.33, "bader_charges_e": {"Mo1": 1.13, "I2": -0.14, "I3": -0.26, "O4": -1.03, "O5": -1.02}, "work_function_eV": {"the_layer_alone": 5.94, "with_it": 5.6}, "wavenumbers_cm-1": "22 33 71 78 87 102 116 142 242 335 340 423 430 552 559", "to_the_nearest_spectators_Å": ["I2–O(l) 3.07", "I2–O(l) 3.07", "Mo1–O(l) 3.30"], "structure_Å": "Mo1 0.00 0.00 1.87; I2 3.04 -2.19 2.33; I3 -1.15 0.81 4.04; O4 1.85 0.42 1.33; O5 0.18 -1.88 1.37; Mo(s) 1.75 -1.28 -0.02; Mo(s) 0.90 1.37 -0.21; Mo(s) -1.03 -1.36 -0.20; Mo(s) -1.78 1.22 0.07; Mo(s) 2.62 -3.85 -0.07; Mo(s) 4.47 -1.25 -0.06; Mo(s) 3.62 1.33 -0.10; Mo(s) -0.10 -3.92 -0.11; O(l) 5.83 -2.19 1.06; O(l) 3.96 -4.83 1.06; O(l) 1.24 2.95 1.04"}}, "doubts": ["Some of these results are doubtful; see the notes after them."], "notes_on_the_results": {"doubts": ["On PET-MAD 20 of 56 starts of MoO2I2* broke up, so it may split where it reaches the slab, as most of those starts put it in a ready hole in the layer. Its state is only the lowest that stayed whole.", "On PET-MAD 109 of 112 starts of MoO2I2* on the clean face broke up, so it may split as it lands. Its state is only the lowest that stayed whole.", "MoO2I* on the clean face is 0.47 eV higher in rev-vdW-DF2 in the lowest pose found with no bond past the usual limit.", "In rev-vdW-DF2 2 of 7 starts of MoO2I* on the clean face didn't stay as they were. The lowest of those became MoOI* + O*, 0.11 eV above the given state, which may be short-lived."]}, "run_times": ["a search for a fragment's layers with the learned potential PET-MAD (89 atoms): 1,288 s on 16 vCPUs (AMD EPYC).", "anneals by molecular dynamics, and relaxations with a learned potential, and not DFT (76 atoms): 125 s on one shared H100.", "relaxations with a learned potential, and not DFT (76 atoms): 2 s on one shared H100.", "rev-vdW-DF2 relaxation of a slab in our DFT code, 5 runs (76 atoms): 40 to 116 s each on 16 vCPUs (AMD EPYC, Intel Xeon).", "rev-vdW-DF2 single point on a slab in our DFT code, with a search for lower electronic states, 4 runs (76 to 81 atoms): 20 to 432 s each on 16 vCPUs (AMD EPYC, Intel Xeon).", "a search for a fragment's poses with the learned potential PET-MAD (69 atoms): 658 s on 16 vCPUs (AMD EPYC).", "a search for a step's saddles with the learned potential PET-MAD, 3 runs (69 to 81 atoms): 594 to 2,618 s each on 16 vCPUs (AMD EPYC, Intel Xeon).", "a search for a fragment's poses among spectators with the learned potential PET-MAD (81 atoms): 478 s on 16 vCPUs (AMD EPYC).", "rev-vdW-DF2 search for a saddle and its ends in our DFT code, with the learned potential PET-MAD choosing the steps, 3 runs (81 atoms): 2,419 to 3,764 s each on 16 vCPUs (AMD EPYC, Intel Xeon).", "r²SCAN+rVV10 single point on a slab in our DFT code, with a search for lower electronic states, 2 runs (76 to 81 atoms): 150 to 301 s each on 16 vCPUs (AMD EPYC).", "optB88-vdW single point on a slab in our DFT code, with a search for lower electronic states, 2 runs (76 to 81 atoms): 68 to 189 s each on 16 vCPUs (AMD EPYC, Intel Xeon).", "RPBE single point on a slab in our DFT code, with a search for lower electronic states, 2 runs (76 to 81 atoms): 35 to 81 s each on 16 vCPUs (AMD EPYC, Intel Xeon).", "rev-vdW-DF2 force constants of an adsorbate by finite differences in our DFT code (81 atoms): 472 s on 16 vCPUs (AMD EPYC)."]}